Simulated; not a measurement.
{"formula": "CaPdO3", "space_group": "P6_322", "property": "Bader charges", "method": {"name": "r²SCAN, with Bader's analysis of the density", "program": "our DFT code", "known_error": "In our tests on over 100 crystals, our DFT code's and VASP's mean charges of an element differed by 0.01 e in the median, and by about 0.3 e at most, in perchlorates, where our DFT code's match a calculation with all the electrons."}, "notes": ["A Bader charge is not an oxidation state: in a salt it's usually smaller, and in an alloy it also counts how the atoms share the space.", "Our own script averages the atoms' charges, and gives any maximum of the density on a bond between two like atoms of a non-metal or metalloid to those atoms.", "The remaining notes are on the crystal's structure and ground state.", "In our tests on compounds of Rh, Ir, Pd, Pt or Au with oxygen or a halogen, the gap in r²SCAN was typically 30 to 50% narrower than HSE06's, which may itself be too wide."], "values": {"mean_charges_e": {"Ca": 1.63, "Pd": 1.42, "O": -1.02}, "mean_basin_volumes_Å3": {"Ca": 12.2, "Pd": 11.2, "O": 14.8}}, "structure": {"cell": {"a": 5.423, "c": 5.312}, "sites": [["Ca", "2c", "1/3", "2/3", 0.25], ["Pd", "2b", 0, 0, 0.25], ["O", "6g", 0.7214, 0, 0]], "relaxed_in": "r²SCAN", "starting_structure": "a calculated one from the Alexandria database"}, "ground_state": {"method": "r²SCAN", "program": "our DFT code", "energy_above_hull_meV_per_atom": 52, "magnetic_order": "none"}, "notes_on_the_results": {"notes": ["The remaining notes are on the crystal's structure and ground state.", "The crystal lies 52 meV per atom above another structure of this formula, one built by analogy with a form of CaRhO₃, in space group P2_1/m."]}, "run_times": {"this_property": ["Our DFT code, r²SCAN single point with Bader charges (10 atoms, 7×7×7 k-mesh): 17 s on 4 vCPUs (AMD EPYC)."]}}